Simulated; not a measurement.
{"formula": "BS2", "space_group": "P2_1/c", "property": "phonon spectrum", "method": {"name": "harmonic phonons by finite displacements in r²SCAN+rVV10", "program": "The DFT code for the forces and phonopy 4.13 for the interpolation, with our own scripts for the force constants and sums", "known_error": "In our tests of r²SCAN on insulators without moments, the highest optical frequency at Γ, without any longitudinal shift, was typically 1.3% from the measured one (91 crystals) and the entropy at 298 K 1.2% (62), with nine in ten within about 6 and 4%, but one soft polar mode was 30% too low."}, "notes": ["The force constants are from frozen waves at 8 distinct wavevectors, on a superlattice that is at least 13 Å across.", "The LO–TO splitting is from Born charges and ε∞ found by perturbation theory with r²SCAN.", "The optical frequencies at Γ are without the shift of the longitudinal modes.", "The sums over the modes are given whether or not the crystal survives to each temperature, and leave out anharmonicity and thermal expansion.", "An instability between the calculated wavevectors could be missed, as could a weak one to a uniform strain.", "The Debye temperature is that of a Debye spectrum with the same mean frequency, and can lie far from the usual one, which rests on the sound waves.", "The dispersion's lines are in the reciprocal axes of the conventional cell, and run from Γ up to the wave that doubles the primitive cell. A point with * is interpolated, which is least sure for the lowest branches, and can make a real mode imaginary. At ζ = 0 the longitudinal modes have their shift for that direction.", "Wavevectors q are in the reciprocal axes of the conventional cell.", "The remaining notes are on the crystal's structure and ground state.", "The gap in r²SCAN+rVV10 is typically 20 to 30% too narrow, by our tests."], "structure": {"cell": {"a": 6.806, "b": 10.544, "c": 7.683, "beta": 117.68}, "sites": [["B", "4e", 0.02, 0.1344, 0.2516], ["B", "4e", 0.1728, 0.6334, 0.7655], ["S", "4e", 0.0832, 0.1977, 0.759], ["S", "4e", 0.2451, 0.5857, 0.2753], ["S", "4e", 0.245, 0.0329, 0.2728], ["S", "4e", 0.3886, 0.7393, 0.7845]], "relaxed_in": "r²SCAN+rVV10", "starting_structure": "a calculated one from the Materials Cloud three-dimensional crystals database, as copied in the data set Massive Atomic Diversity"}, "values": {"has_imaginary_modes": false, "highest_frequency_cm-1": 1017, "optical_frequencies_at_gamma_cm-1": [46, 49, 53, 57, 73, 74, 77, 85, 98, 100, 106, 107, 109, 112, 118, 136, 136, 142, 143, 164, 167, 171, 173, 206, 207, 315, 318, 330, 331, 332, 332, 344, 346, 365, 369, 378, 380, 395, 396, 398, 400, 442, 443, 454, 455, 457, 458, 491, 492, 511, 511, 518, 518, 841, 842, 847, 852, 883, 888, 901, 908, 927, 946, 954, 955, 963, 966, 1006, 1009], "highest_longitudinal_frequency_at_gamma_cm-1": 1017, "frequencies_at_zone_boundary_cm-1": {"q = (0, 1/2, 0)": [25, 25, 47, 47, 60, 60, 71, 71, 76, 76, 96, 96, 101, 101, 115, 115, 128, 128, 134, 134, 136, 136, 142, 142, 192, 192, 196, 196, 322, 322, 323, 323, 334, 334, 334, 334, 372, 372, 377, 377, 394, 394, 398, 398, 446, 446, 446, 446, 480, 480, 481, 481, 514, 514, 514, 514, 849, 849, 863, 863, 889, 889, 905, 905, 939, 939, 949, 949, 989, 989, 991, 991], "q = (0, 0, 1/2)": [34, 34, 36, 36, 68, 68, 70, 70, 75, 75, 79, 79, 97, 97, 108, 108, 112, 112, 139, 139, 141, 141, 166, 166, 172, 172, 207, 207, 316, 316, 331, 331, 332, 332, 345, 345, 366, 366, 380, 380, 393, 393, 401, 401, 442, 442, 454, 454, 457, 457, 491, 491, 511, 511, 518, 518, 841, 841, 849, 849, 885, 885, 903, 903, 933, 933, 955, 955, 964, 964, 1007, 1007], "q = (1/2, 0, 0)": [40, 41, 44, 55, 60, 66, 69, 69, 76, 77, 87, 92, 93, 108, 110, 115, 120, 122, 134, 138, 142, 142, 161, 164, 171, 174, 203, 207, 317, 317, 328, 328, 332, 333, 345, 347, 364, 370, 377, 380, 392, 396, 397, 400, 441, 441, 453, 453, 456, 457, 489, 490, 511, 511, 517, 518, 842, 843, 847, 850, 885, 888, 897, 901, 926, 939, 954, 957, 965, 968, 1002, 1015], "q = (1/2, 0, 1/2)": [44, 44, 47, 47, 61, 61, 70, 70, 76, 76, 90, 90, 102, 102, 112, 112, 121, 121, 138, 138, 140, 140, 162, 162, 172, 172, 205, 205, 317, 317, 328, 328, 333, 333, 346, 346, 366, 366, 380, 380, 393, 393, 401, 401, 441, 441, 453, 453, 456, 456, 490, 490, 511, 511, 517, 517, 842, 842, 849, 849, 886, 886, 900, 900, 931, 931, 958, 958, 966, 966, 1010, 1010], "q = (1/2, 1/2, 0)": [46, 46, 62, 62, 65, 65, 69, 69, 84, 84, 89, 89, 101, 101, 112, 112, 131, 131, 132, 132, 136, 136, 144, 144, 197, 197, 199, 199, 322, 322, 323, 323, 333, 333, 334, 334, 372, 372, 376, 376, 394, 394, 397, 397, 444, 444, 444, 444, 479, 479, 480, 480, 513, 513, 514, 514, 850, 850, 857, 857, 883, 883, 890, 890, 940, 940, 946, 946, 986, 986, 998, 998], "q = (1/2, 1/2, 1/2)": [48, 48, 59, 59, 64, 64, 73, 73, 78, 78, 91, 91, 107, 107, 108, 108, 130, 130, 132, 132, 140, 140, 141, 141, 197, 197, 199, 199, 322, 322, 322, 322, 333, 333, 334, 334, 372, 372, 377, 377, 393, 393, 399, 399, 444, 444, 444, 444, 479, 479, 479, 479, 513, 513, 514, 514, 852, 852, 854, 854, 886, 886, 887, 887, 940, 940, 946, 946, 992, 992, 994, 994], "q = (0, 1/2, 1/2)": [53, 53, 55, 55, 69, 69, 71, 71, 75, 75, 77, 77, 106, 106, 106, 106, 130, 130, 131, 131, 139, 139, 142, 142, 194, 194, 194, 194, 322, 322, 323, 323, 334, 334, 335, 335, 371, 371, 377, 377, 393, 393, 400, 400, 446, 446, 446, 446, 480, 480, 481, 481, 514, 514, 514, 514, 854, 854, 855, 855, 889, 889, 891, 891, 939, 939, 944, 944, 989, 989, 991, 991]}, "dispersion_cm-1": {"(ζ, 0, 0)": {"ζ = 0": [0, 0, 0, 46, 49, 53, 57, 73, 74, 77, 85, 98, 100, 106, 107, 109, 112, 118, 136, 136, 142, 143, 164, 167, 171, 173, 206, 208, 315, 318, 330, 331, 332, 332, 344, 346, 365, 369, 378, 380, 395, 396, 398, 400, 442, 443, 454, 455, 457, 458, 491, 492, 511, 511, 518, 518, 841, 842, 847, 853, 883, 888, 902, 908, 927, 949, 954, 955, 963, 966, 1006, 1016], "ζ = 1/4*": [25, 29, 43, 48, 53, 56, 63, 71, 76, 81, 83, 96, 96, 108, 110, 114, 115, 117, 135, 137, 142, 143, 164, 164, 173, 173, 204, 207, 316, 317, 328, 329, 332, 333, 346, 346, 365, 369, 377, 380, 393, 396, 397, 400, 442, 442, 454, 454, 457, 457, 490, 491, 511, 511, 518, 518, 841, 842, 847, 852, 884, 888, 900, 904, 926, 943, 955, 956, 965, 966, 1004, 1016], "ζ = 1/2": [40, 41, 44, 55, 60, 66, 69, 69, 76, 77, 87, 92, 93, 108, 110, 115, 120, 122, 134, 138, 142, 142, 161, 164, 171, 174, 203, 207, 317, 317, 328, 328, 332, 333, 345, 347, 364, 370, 377, 380, 392, 396, 397, 400, 441, 441, 453, 453, 456, 457, 489, 490, 511, 511, 517, 518, 842, 843, 847, 850, 885, 888, 897, 901, 926, 939, 954, 957, 965, 968, 1002, 1015]}, "(0, ζ, 0)": {"ζ = 0": [0, 0, 0, 46, 49, 53, 57, 73, 74, 77, 85, 98, 100, 106, 107, 109, 112, 118, 136, 136, 142, 143, 164, 168, 171, 173, 206, 207, 315, 318, 330, 331, 332, 332, 344, 346, 365, 369, 378, 380, 395, 396, 398, 400, 442, 443, 454, 455, 457, 457, 491, 492, 511, 512, 518, 518, 842, 847, 852, 879, 888, 900, 901, 908, 927, 945, 954, 957, 964, 966, 1006, 1009], "ζ = 1/4*": [12, 21, 39, 51, 52, 63, 70, 72, 75, 77, 89, 98, 99, 99, 104, 106, 113, 117, 136, 136, 142, 142, 161, 164, 175, 179, 202, 205, 317, 319, 329, 330, 330, 331, 340, 342, 367, 372, 376, 380, 394, 396, 397, 399, 443, 444, 449, 449, 467, 468, 489, 490, 512, 512, 516, 517, 845, 848, 855, 873, 886, 896, 902, 907, 931, 946, 948, 952, 974, 976, 1001, 1004], "ζ = 1/2": [25, 25, 47, 47, 60, 60, 71, 71, 76, 76, 96, 96, 101, 101, 115, 115, 128, 128, 134, 134, 136, 136, 142, 142, 192, 192, 196, 196, 322, 322, 323, 323, 334, 334, 334, 334, 372, 372, 377, 377, 394, 394, 398, 398, 446, 446, 446, 446, 480, 480, 481, 481, 514, 514, 514, 514, 849, 849, 863, 863, 889, 889, 905, 905, 939, 939, 949, 949, 989, 989, 991, 991]}, "(0, 0, ζ)": {"ζ = 0": [0, 0, 0, 46, 49, 53, 57, 73, 74, 77, 85, 98, 100, 106, 107, 109, 112, 118, 136, 136, 142, 143, 164, 167, 171, 173, 206, 207, 315, 318, 330, 331, 332, 332, 344, 346, 365, 369, 378, 381, 395, 396, 398, 400, 442, 443, 454, 455, 457, 457, 491, 492, 511, 511, 518, 518, 841, 842, 847, 852, 883, 888, 901, 908, 927, 946, 954, 955, 963, 966, 1006, 1009], "ζ = 1/4*": [18, 19, 38, 44, 46, 59, 64, 72, 74, 77, 85, 93, 95, 107, 108, 108, 109, 116, 136, 138, 141, 143, 164, 167, 171, 173, 206, 207, 315, 317, 330, 331, 331, 332, 345, 346, 365, 368, 379, 381, 394, 394, 400, 401, 442, 443, 454, 454, 457, 457, 491, 492, 511, 511, 518, 518, 841, 842, 847, 851, 883, 887, 902, 906, 928, 941, 955, 955, 963, 965, 1006, 1008], "ζ = 1/2": [34, 34, 36, 36, 68, 68, 70, 70, 75, 75, 79, 79, 97, 97, 108, 108, 112, 112, 139, 139, 141, 141, 166, 166, 172, 172, 207, 207, 316, 316, 331, 331, 332, 332, 345, 345, 366, 366, 380, 380, 393, 393, 401, 401, 442, 442, 454, 454, 457, 457, 491, 491, 511, 511, 518, 518, 841, 841, 849, 849, 885, 885, 903, 903, 933, 933, 955, 955, 964, 964, 1007, 1007]}}, "density_of_states": {"bin_width_cm-1": 100, "percent_of_modes": [18, 19, 2, 21, 12, 6, 0, 0, 10, 10, 2]}, "mean_frequency_cm-1": 406, "mean_frequency_by_element_cm-1": {"B": 661, "S": 279}, "debye_temperature_of_the_mean_frequency_K": 779, "widest_gap_cm-1": 323, "branch_groups": [{"branches": 28, "range_cm-1": [0, 208], "kinetic_energy_percent": {"S": 92}}, {"branches": 8, "range_cm-1": [315, 347], "kinetic_energy_percent": {"S": 91}}, {"branches": 4, "range_cm-1": [364, 381], "kinetic_energy_percent": {"B": 91}}, {"branches": 4, "range_cm-1": [392, 401], "kinetic_energy_percent": {"B": 91}}, {"branches": 8, "range_cm-1": [441, 492], "kinetic_energy_percent": {"S": 99}}, {"branches": 4, "range_cm-1": [511, 518], "kinetic_energy_percent": {"S": 100}}, {"branches": 8, "range_cm-1": [841, 908], "kinetic_energy_percent": {"B": 84, "S": 16}}, {"branches": 8, "range_cm-1": [926, 1017], "kinetic_energy_percent": {"B": 86, "S": 14}}], "zero_point_energy_meV_per_atom": 75.5, "vibrational_free_energy_meV_per_atom": {"50 K": 75, "100 K": 72, "200 K": 60, "298 K": 41, "600 K": -52, "1000 K": -229}, "vibrational_entropy_J_per_K_mol_atoms": {"50 K": 2.9, "100 K": 7.6, "200 K": 15.7, "298 K": 22.1, "600 K": 36.3, "1000 K": 48.2}, "isochoric_heat_capacity_J_per_K_mol_atoms": {"50 K": 4.9, "100 K": 8.9, "200 K": 14.4, "298 K": 17.8, "600 K": 22.3, "1000 K": 23.9}, "isochoric_specific_heat_at_298_K_J_per_g_K": 0.714, "mean_on_site_force_constant_N_per_m": {"B": 339, "S": 236}, "rms_displacement_along_one_axis_at_298_K_Å": {"B": 0.134, "S": 0.151}, "rms_displacement_along_one_axis_at_0_K_Å": {"B": 0.065, "S": 0.062}, "rms_displacement_by_axis_at_298_K_Å": {"B": {"a": 0.135, "b": 0.106, "c": 0.154}, "S": {"a": 0.132, "b": 0.11, "c": 0.19}}}, "ground_state": {"method": "r²SCAN+rVV10", "program": "dft", "energy_above_hull_meV_per_atom": 0, "magnetic_order": "none"}, "notes_on_the_results": {"notes": ["The zone's boundary is listed only where a wave doubles the cell. The softest mode there has 87% of its kinetic energy on S and 13% on B, and moves the atoms mostly along c. S moves furthest."]}, "run_times": {"this_property": ["r²SCAN+rVV10 single point, 164 runs: from 7 s (24 atoms, 32 k-points) to 32 s (48 atoms, 16 k-points) on 16 vCPUs (AMD EPYC), summing to 45 min.", "r²SCAN DFPT permittivity and Born charges with their ground state (24 atoms, 32 k-points, further k-points of its own for the field's response): 18 s on 16 vCPUs (AMD EPYC).", "phonopy, phonon spectrum and thermal properties from given force constants (24 atoms): 5 s on 4 vCPUs (AMD EPYC).", "phonopy, phonon density of states from given force constants (24 atoms): 2 s on 4 vCPUs (AMD EPYC).", "phonopy, phonon dispersion from given force constants (24 atoms): 1 s on 4 vCPUs (AMD EPYC).", "Together these used 12 vCPU-hours."]}}